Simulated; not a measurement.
{"formula": "KLaCr2O8", "space_group": "P2_1/c", "property": "refractive index and optical absorption", "method": {"name": "r²SCAN by independent particles, moved to HSE06's gap, without excitons, local fields, phonons or spin–orbit coupling", "program": "dft", "known_error": "In our tests on 54 crystals with direct gaps over 1.2 eV, it missed the refractive index measured below the gap by 3% on average, while Abbe numbers were about a quarter too high, and absorption near the edge was often only half the measured."}, "notes": ["r²SCAN misplaces the f levels of La, so the transitions from or to them are unreliable.", "The chromate ion also absorbs light below this gap, by an excitation within the ion, so the gap is no edge of absorption. The onsets and the Abbe number are then too high, and the index too low.", "The onsets share the error of HSE06's gap. We have no test on chromates, and in our tests on 35 oxides of other early transition metals with wide gaps, HSE06 lay 1.0 eV above the measured edge of absorption on average.", "Coordinates of k are in the reciprocal axes of the conventional cell.", "The remaining notes are on the crystal's structure and ground state.", "In a chromate or an alkali metal's vanadate, the gap in r²SCAN can be too wide, as four were by 15 to 23% in our tests."], "values": {"refractive_index_at_long_wavelengths": 2.02, "electronic_permittivity": 4.1, "refractive_index_at_589_nm": 2.1, "refractive_index_at_589_nm_by_polarisation": {"along b": 2.05, "at 32° from a": 2.09, "at 35° from c": 2.15}, "birefringence_at_long_wavelengths": 0.097, "birefringence_at_589_nm": 0.109, "abbe_number": 19, "onset_of_direct_absorption_at_1_per_μm_eV": 4.17, "onset_above_band_gap_eV": 0.07, "onset_of_direct_absorption_at_10_per_μm_eV": 4.34, "direct_absorption_at_589_nm_per_μm": 0, "efficiency_of_an_ideal_solar_cell_0.5_μm_thick_by_direct_absorption_percent": 0.0}, "structure": {"cell": {"a": 8.698, "b": 7.49, "c": 11.053, "beta": 92.63}, "sites": [["K", "4e", 0.0679, 0.1522, 0.3374], ["La", "4e", 0.4398, 0.6637, 0.655], ["Cr", "4e", 0.2152, 0.6648, 0.4107], ["Cr", "4e", 0.306, 0.1636, 0.6063], ["O", "4e", 0.0833, 0.5248, 0.3707], ["O", "4e", 0.1241, 0.1324, 0.6054], ["O", "4e", 0.1889, 0.7455, 0.0435], ["O", "4e", 0.235, 0.6817, 0.8051], ["O", "4e", 0.3526, 0.1594, 0.1908], ["O", "4e", 0.3592, 0.1874, 0.4674], ["O", "4e", 0.3828, 0.5617, 0.4374], ["O", "4e", 0.4038, 0.5012, 0.1769]], "relaxed_in": "r²SCAN", "starting_structure": "a measured one from the Crystallography Open Database"}, "ground_state": {"method": "r²SCAN", "program": "dft", "energy_above_hull_meV_per_atom": 0, "magnetic_order": "none"}, "notes_on_the_results": {"notes": ["Every transition is moved up by 1.17 eV, which makes the least direct gap 4.10 eV, as in HSE06. That is also its band gap, to within 0.02 eV.", "The transition across r²SCAN's least direct gap, at the zone-boundary point k = (0.5, 0, 0), is weak: its Kane energy 2|p|²/m is 0.03 eV, as a mean over polarisations. That is summed over the 2 transitions within about 0.03 eV of the lowest. The first transition at that point whose mean Kane energy is 1 eV or more lies 0.73 eV higher.", "Some polarisation reaches 1 per μm at 4.10 eV, and at 4.21 eV all of them do, a spread of 0.11 eV. The first polarisation lies at 31° from c and the last along b, 90° apart.", "Up to 11 eV, the mean ε₂, smoothed by 0.1 eV, has peaks of 5.9 at 4.8 eV, 4.6 at 6.5 eV, 6.5 at 7.9 eV and 3.3 at 9.7 eV."]}, "run_times": {"this_property": ["HSE06 single point with band energies (48 atoms, 18 k-points, bands at 9 k-points): 51 s on 32 vCPUs (AMD EPYC).", "r²SCAN single point with independent-particle optics (48 atoms, 24 k-points, 12-point k-mesh for the optics, 430 bands, k·p interpolation between the k-points): 96 s on 16 vCPUs (AMD EPYC).", "r²SCAN single point with independent-particle optics (48 atoms, 24 k-points, 1 k-point for the optics, 165 empty bands): 48 s on 16 vCPUs (AMD EPYC).", "Together these used 66 vCPU-minutes."]}}